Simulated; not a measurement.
{"formula": "LuMoO4Br", "space_group": "P-1", "property": "dielectric response", "method": {"name": "r²SCAN perturbation theory, at 0 K", "program": "dft", "known_error": "In our tests against measurements, in r²SCAN, electronic permittivities under 5, in transition metals' compounds, were typically 10% off (4 crystals), and static ones under 20 were 4% off (85, mostly measured at room temperature)."}, "notes": ["The indices and the reflectance, at normal incidence, hold well below the gap and above the vibrations, and the polarisability is by Clausius and Mossotti's relation. A single permittivity is a mean over directions, and the single index and the reflectance follow from the mean electronic permittivity. The principal indices are listed lowest first, and the birefringence is their spread.", "Tensors have x along a and y in the plane of a and b, and a Born tensor is that of the atom at its site's listed position, with a row for each direction of the field. An element's sites are numbered in the structure's order.", "The listed frequencies are harmonic, at Γ and transverse, with each degenerate set given once. Stability away from Γ wasn't calculated.", "The remaining notes are on the crystal's structure and ground state.", "The gap in r²SCAN is typically 20 to 30% too narrow, by our tests."], "values": {"static_permittivity": 10.0, "electronic_permittivity": 3.87, "ionic_permittivity": 6.15, "refractive_index": 1.97, "principal_refractive_indices": [1.921, 1.966, 2.011], "birefringence": 0.09, "reflectance_below_the_gap": 0.106, "electronic_polarisability_Å3_per_formula_unit": 14.0, "static_permittivity_tensor": [[9.47, -0.08, -0.14], [-0.08, 9.12, -0.09], [-0.14, -0.09, 11.4]], "electronic_permittivity_tensor": [[3.88, 0.01, 0.05], [0.01, 3.7, 0.05], [0.05, 0.05, 4.02]], "born_charges_e": [{"site": "Lu1", "mean": 4.82, "tensor": [[4.5, 0.06, -0.04], [0.17, 4.63, 0.19], [0.02, 0.04, 5.33]]}, {"site": "Lu2", "mean": 4.37, "tensor": [[4.55, 0.03, 0.03], [0.23, 4.27, 0.2], [0.16, 0.06, 4.3]]}, {"site": "Mo1", "mean": 4.58, "tensor": [[4.77, 0.07, 0.53], [-0.06, 4.4, 0], [0.06, 0.22, 4.56]]}, {"site": "Mo2", "mean": 4.68, "tensor": [[4.66, 0.02, 0.1], [-0.03, 4.73, -0.07], [0.68, 0.08, 4.66]]}, {"site": "O1", "mean": -2.28, "tensor": [[-2.48, 0.71, 0.67], [0.93, -2.9, -0.57], [0.69, -0.46, -1.46]]}, {"site": "O2", "mean": -1.92, "tensor": [[-1.03, -0.39, 0.28], [-0.61, -3.56, 0.82], [0.27, 0.63, -1.17]]}, {"site": "O3", "mean": -2.36, "tensor": [[-2.53, 0.83, 0.79], [1.08, -3.04, -0.71], [0.79, -0.64, -1.52]]}, {"site": "O4", "mean": -1.85, "tensor": [[-1.01, -0.02, -0.56], [-0.01, -0.8, -0.15], [-0.42, -0.1, -3.74]]}, {"site": "O5", "mean": -1.95, "tensor": [[-1.1, 0.02, 0.09], [-0.07, -0.84, -0.25], [-0.11, -0.42, -3.91]]}, {"site": "O6", "mean": -1.91, "tensor": [[-0.88, -0.51, 0.15], [-0.72, -3.7, 1.0], [0.13, 0.89, -1.14]]}, {"site": "O7", "mean": -1.87, "tensor": [[-3.54, -0.41, -0.98], [-0.53, -0.83, -0.13], [-1.2, -0.13, -1.25]]}, {"site": "O8", "mean": -2.0, "tensor": [[-3.86, -0.4, -1.22], [-0.4, -0.82, -0.22], [-1.26, -0.2, -1.32]]}, {"site": "Br1", "mean": -1.16, "tensor": [[-1.09, 0, -0.09], [0.04, -0.81, -0.04], [-0.01, 0.09, -1.58]]}, {"site": "Br2", "mean": -1.16, "tensor": [[-0.97, -0.01, 0.23], [-0.03, -0.73, -0.08], [0.2, -0.06, -1.77]]}], "infrared_active_frequencies_cm-1": [43, 61, 73, 82, 90, 100, 104, 113, 126, 133, 135, 145, 160, 173, 177, 182, 202, 218, 234, 239, 249, 279, 294, 303, 322, 327, 336, 345, 357, 401, 418, 722, 778, 842, 856, 878, 942, 953, 958], "permittivity_that_each_adds": [0.18, 0.34, 0.07, 0.08, 0.04, 0.24, 0.22, 0.05, 0.69, 0.89, 0.34, 0.37, 0.0, 0.19, 0.57, 0.07, 0.19, 0.05, 0.12, 0.02, 0.04, 0.03, 0.02, 0.02, 0.02, 0.07, 0.03, 0.01, 0.05, 0.02, 0.16, 0.38, 0.02, 0.26, 0.01, 0.25, 0.01, 0.01, 0.01], "other_optical_frequencies_cm-1": [48, 49, 56, 60, 70, 83, 95, 104, 112, 114, 120, 126, 132, 142, 143, 150, 165, 174, 192, 198, 226, 229, 239, 242, 282, 296, 320, 327, 337, 341, 351, 377, 393, 429, 727, 771, 827, 852, 858, 897, 954, 965], "highest_polar_longitudinal_frequency_cm-1": 981}, "structure": {"cell": {"a": 6.898, "b": 7.149, "c": 10.682, "alpha": 102.41, "beta": 108.07, "gamma": 95.56}, "sites": [["Lu", "2i", 0.1231, 0.3335, 0.2339], ["Lu", "2i", 0.1693, 0.0949, 0.7308], ["Mo", "2i", 0.2249, 0.8171, 0.1342], ["Mo", "2i", 0.2713, 0.582, 0.6269], ["O", "2i", 0.0893, 0.0093, 0.1859], ["O", "2i", 0.1546, 0.625, 0.1992], ["O", "2i", 0.1569, 0.7754, 0.7043], ["O", "2i", 0.1517, 0.7365, 0.9571], ["O", "2i", 0.1669, 0.5006, 0.4477], ["O", "2i", 0.2295, 0.3877, 0.6969], ["O", "2i", 0.4622, 0.3468, 0.331], ["O", "2i", 0.4932, 0.8952, 0.204], ["Br", "2i", 0.2345, 0.9881, 0.4776], ["Br", "2i", 0.3132, 0.2782, 0.0148]], "relaxed_in": "r²SCAN", "starting_structure": "a calculated one from the Materials Project"}, "ground_state": {"method": "r²SCAN", "program": "dft", "energy_above_hull_meV_per_atom": 0, "magnetic_order": "none"}, "notes_on_the_results": {"notes": ["Of the 6.15 that the ions add to the mean permittivity, 0.89 comes from the vibration at 133 cm⁻¹ (kinetic energy 39% Br, 32% Lu, 15% O and 14% Mo), 0.69 from that at 126 cm⁻¹ (36% Br, 34% Lu, 20% O and 11% Mo) and 0.57 from that at 177 cm⁻¹ (36% Lu, 31% Mo and 26% O). The lowest vibration that adds 0.1 or more is at 43 cm⁻¹ (75% Br and 13% Lu), and adds 0.18. The polar vibrations' mean frequency, weighted by what each adds and taken over inverse squares, is 119 cm⁻¹.", "The lowest optical vibration's kinetic energy is 75% Br and 13% Lu, and the highest one's 99% O.", "The structure's symmetry forbids piezoelectricity."]}, "run_times": {"this_property": ["r²SCAN DFPT Γ-point phonons, permittivity and Born charges with their ground state (28 atoms, 40 k-points, further k-points of its own for the field's response): 5.6 min on 16 vCPUs (Intel Xeon)."]}}